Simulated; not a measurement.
{"formula": "SrCu6Al6", "space_group": "Immm", "property": "orbital make-up of the electronic states", "method": {"name": "r²SCAN, with Löwdin's projections of the states", "program": "our DFT code", "known_error": "In our tests on 61 crystals, our DFT code and VASP agreed within 0.05 eV on a centre and 1 point on a share nine times in ten, but another choice of orbitals often changes a share by 10 to 60% of itself, and typically moves a centre by 0.1 eV, or by 0.3 for an early metal's d and 0.7 for a metal's p."}, "notes": ["Our DFT code projects the states on free atoms' orbitals, made orthogonal by Löwdin's method, and our own script averages over energy, so counts and shares are approximate.", "A shell's centre is the mean energy of the middle 80% of its filled states, over all its element's atoms, and its marks are the means around their 10% and 90% points. Its count includes its share of the bonds, so a formally empty shell has one too.", "Energies are from the Fermi level, and states are counted down to −12 eV, or −17 for Al 3p. A shell may have gaps between its marks, so its centre is a mean and needn't be a level. Weight in a distant band can pull a mark far out, and the centre too.", "Densities of states are of both spins, and are converged to about 5%, except beside narrow peaks and in dips. Those at the Fermi level are averaged over about 0.1 eV, so beside a steep edge they take in its tail.", "The rest of the states lies in shells that aren't named, such as most elements' outer s, or in no orbital, as between the atoms. Most metals' empty p shells aren't projected on, so their neighbours' counts and shares take in part of that weight.", "The empty d shell of Sr is projected on for the shares, and not for the counts.", "The d shell of Sr is wide enough to take in part of the neighbours' states, so its weight at the Fermi level can be too high."], "structure": {"cell": {"a": 5.02, "b": 8.691, "c": 8.831}, "sites": [["Sr", "2a", 0, 0, 0], ["Cu", "4h", 0, 0.2636, 0.5], ["Cu", "8k", 0.25, 0.25, 0.25], ["Al", "4g", 0, 0.3491, 0], ["Al", "4i", 0, 0, 0.3525], ["Al", "4j", 0.5, 0, 0.2129]], "relaxed_in": "r²SCAN", "starting_structure": "a calculated one from the Alexandria database"}, "values": {"filled_shells": {"Cu 3d": {"electrons_per_atom": 9.7, "centre_eV": -3.53, "lower_mark_eV": -4.7, "upper_mark_eV": -2.5}, "Al 3p": {"electrons_per_atom": 2.5, "centre_eV": -3.54, "lower_mark_eV": -7.7, "upper_mark_eV": -0.6}}, "states_at_the_fermi_level_per_eV_per_atom": 0.28, "mean_states_per_eV_per_atom_in_ranges_from_the_fermi_level": {"−1.5 to 0 eV": 0.4, "−0.3 to 0 eV": 0.3, "0 to 0.3 eV": 0.26, "0 to 1.5 eV": 0.23}, "shares_at_the_fermi_level_percent": {"Al 3p": 47, "Cu 3d": 16, "Sr 4d": 16, "the rest": 21}, "states_at_the_fermi_level_per_eV_per_atom_of_its_element": {"Sr 4d": 0.57, "Cu 3d": 0.097, "Al 3p": 0.28}}, "ground_state": {"method": "r²SCAN", "program": "our DFT code", "energy_above_hull_meV_per_atom": 78, "magnetic_order": "none"}, "notes_on_the_results": {"notes": ["Within 1.5 eV of the Fermi level the density of states, per eV and atom and averaged over about 0.1 eV, is highest (0.50) at −0.95 eV. Within 1.5 eV of the Fermi level it is lowest (0.21) at +1.10 eV."]}, "run_times": {"this_property": ["Our DFT code, r²SCAN single point with density of states, 2 runs (13 atoms, 8×8×8 k-mesh, 15×15×15 k-mesh for the density of states): 44 to 50 s each on 16 vCPUs (AMD EPYC).", "Of these, the runs added for the analysis of the shells (methods run: r²SCAN) used 13 vCPU-minutes.", "Of these, the runs added for the analysis of the Fermi level (methods run: r²SCAN) used 12 vCPU-minutes.", "A calculation may also rest on runs that weren't added for it."]}}